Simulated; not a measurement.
{"formula": "Ba2PdCuZn6", "space_group": "Fm-3m", "property": "electric field gradients and quadrupole couplings", "method": {"name": "r²SCAN", "program": "dft", "known_error": "In our tests on 74 crystals, 83 quadrupole couplings of various elements lay typically 10% from the measured ones, and within 25% four times in five, though small ones can be far off."}, "notes": ["The gradients are for atoms at rest. Vzz is the tensor's principal value of largest size. A coupling is the size of eQVzz/h, for the isotope's tabulated quadrupole moment Q (Stone, IAEA, INDC(NDS)-0833, 2021)."], "structure": {"cell": {"a": 9.661}, "sites": [["Ba", "8c", 0.25, 0.25, 0.25], ["Pd", "4a", 0, 0, 0], ["Cu", "4b", 0.5, 0.5, 0.5], ["Zn", "24e", 0.2546, 0, 0]], "relaxed_in": "r²SCAN", "starting_structure": "a calculated one from the Alexandria database"}, "values": {"sites": {"Ba": {"Vzz_1e21_V_per_m2": 0.0}, "Pd": {"Vzz_1e21_V_per_m2": 0.0}, "Cu": {"Vzz_1e21_V_per_m2": 0.0}, "Zn": {"Vzz_1e21_V_per_m2": -11.5, "asymmetry": 0.0, "Vzz_axis": "along ⟨100⟩ (along its bonds to Cu and Pd)", "isotope": "67Zn", "quadrupole_coupling_size_MHz": 33.9, "highest_NQR_line_MHz": 10.2}}}, "ground_state": {"method": "r²SCAN", "program": "dft", "energy_above_hull_meV_per_atom": 102, "magnetic_order": "none"}, "notes_on_the_results": {"notes": ["Among the atoms of Zn, Vzz lies along 3 different directions."]}, "run_times": {"this_property": ["r²SCAN single point with electric field gradients (10 atoms, 12×12×12 k-mesh): 12 s on 16 vCPUs (AMD EPYC).", "r²SCAN single point with electric field gradients (10 atoms, 1,024 k-points): 21 s on 4 vCPUs (AMD EPYC).", "Together these used 4.6 vCPU-minutes."]}}